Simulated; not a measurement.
{"formula": "Ti3Co2Zn3", "space_group": "P-62m", "property": "magnetic ordering temperature, exchange couplings and magnons", "method": {"name": "r²SCAN linear response, with a classical Monte Carlo", "program": "The DFT code and UppASD 6.0.2"}, "notes": ["The spins are turned slightly, with all the electrons free to relax, and the energy is mapped on E = −Σ J e·e over pairs of unit vectors, so a positive J favours parallel spins.", "The Curie–Weiss temperature is much rougher than an ordering temperature, and can have the wrong sign where couplings compete.", "A coupling's neighbours are the number of such pairs that an atom of its first site has, on average.", "The remaining notes are on the crystal's structure and ground state.", "r²SCAN puts the magnetic metals Cr, Fe and Co too low in energy beside many of their compounds, so one that has been made can seem unstable, most of all where that element is among its competing phases.", "r²SCAN can give a metal moments that are too large, or that the real one lacks, and can choose the wrong order."], "caution": "Some of these results are doubtful; see the notes after them.", "structure": {"cell": {"a": 6.656, "c": 2.927}, "sites": [["Ti", "3f", 0.4252, 0, 0], ["Co", "2d", "1/3", "2/3", 0.5], ["Zn", "3g", 0.7732, 0, 0.5]], "relaxed_in": "r²SCAN", "starting_structure": "a calculated one from the Alexandria database"}, "values": {"neel_temperature_K": 179, "mean_field_temperature_K": 279, "curie_weiss_temperature_K": 143, "model_keeps_the_order": true, "magnon_bandwidth_meV": 278, "fastest_magnon_speed_km_per_s": 65, "slowest_magnon_speed_km_per_s": 27, "mean_spins_by_hirshfeld_partitioning_μB": {"Co": 0.69}, "chief_couplings": [{"pair": "Co–Co", "distance_Å": 2.93, "neighbours": 2, "spins": "parallel", "J_meV": 16.1}, {"pair": "Co–Co", "distance_Å": 3.84, "neighbours": 3, "spins": "opposed", "J_meV": -2.6}, {"pair": "Co–Co", "distance_Å": 4.83, "neighbours": 6, "spins": "opposed", "J_meV": -2.0}, {"pair": "Co–Co", "distance_Å": 5.85, "neighbours": 2, "spins": "parallel", "J_meV": 10.0}, {"pair": "Co–Co", "distance_Å": 7.27, "neighbours": 12, "spins": "parallel", "J_meV": -0.36}, {"pair": "Co–Co", "distance_Å": 8.78, "neighbours": 2, "spins": "parallel", "J_meV": 2.2}]}, "ground_state": {"method": "r²SCAN", "program": "dft", "energy_above_hull_meV_per_atom": 65, "magnetic_order": "antiferromagnetic"}, "notes_on_the_results": {"notes": ["In this calculation it is a metal. The spins of Co are given the atoms' own moments, by Hirshfeld's partitioning, since the DFT code's figure for the moment that turns with each is much smaller, or of the other sign. The magnons depend on that choice, and are rough.", "All of one atom's couplings add up to: Co +72.1 meV. In such a sum each counts as positive where it favours this order. The model fades them out between 12 and 24 Å, and each sum is of the faded ones, though the chief couplings are given whole. In the model, parallel spins lie 18 meV per spin above this order, with the structure held.", "In the model this order is stable against every small turn, so no spiral, canting or other order lies lower.", "Moments this small change their size as they turn, which the model leaves out, so the temperatures may be wrong by a factor of two or more.", "The magnons are from linear spin-wave theory without anisotropy. The higher magnons would be broadened by the electrons' spin flips. The model holds these small moments at a fixed size, so its magnons may be far off.", "The response is on a k-mesh of 1,088 points, with a smearing of 0.1 eV.", "A metal's distant couplings converge slowly. In our test on 142 metals of up to 16 atoms, by the force theorem, a k-mesh 1.5 times as fine, with the couplings faded out by 36 Å, changed the mean-field temperature by a median 1%. It changed those stiffnesses and magnon speeds that we would give as values by a median 3%, and one in ten by over 14%, and it reversed the order's stability against small turns in 9 of the metals."]}, "run_times": {"this_property": ["r²SCAN single point (8 atoms, 144 k-points, spin-polarised, light settings): 10 s on 4 vCPUs (AMD EPYC).", "r²SCAN single point with exchange couplings (8 atoms, 1,088 k-points, spin-polarised): 8.3 min on 8 vCPUs (Intel Xeon).", "UppASD, classical Heisenberg Monte Carlo temperature scan with the model's ground state and spin waves (2 spins and 1,000 couplings per cell, supercells of some thousands of spins): 7.8 min on 2 vCPUs (AMD EPYC).", "Together these used 83 vCPU-minutes."]}}